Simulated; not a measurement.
{"formula": "RuAl", "space_group": "Pm-3m", "property": "the elastic constants, and the bulk, shear and Young's moduli", "method": {"name": "small strains, starting from the crystal as relaxed in RPBE", "program": "our DFT code", "run_in": "RPBE", "as_run": ["Our DFT code strained the relaxed crystal, in RPBE."], "in_general": "The cell is strained slightly along each independent direction, its atoms are relaxed, and the elastic constants are read from the stresses, in the ground state's own method and magnetic order. The moduli are Hill's means for a dense polycrystal at 0 K. They say how a perfect crystal gives at first, and nothing of when it yields or breaks. Our DFT code, VASP or ABINIT gives the forces and stresses, and our own scripts fit the constants to them. Outside our DFT code they also relax the atoms, and they correct VASP's stress for its cutoff."}, "notes": ["Our DFT code strained the relaxed crystal, in RPBE."], "values": {"bulk_modulus_in_GPa": 195, "shear_modulus_in_GPa": 102, "Young's_modulus_in_GPa": 261}, "structure": {"cell": {"a": 3.021}, "sites": [["Ru", "1a", 0, 0, 0], ["Al", "1b", 0.5, 0.5, 0.5]], "relaxed_in": "RPBE", "starting_structure": "a measured one from the Crystallography Open Database"}, "notes_on_the_results": {"notes": ["Elastic constants in GPa (atoms relaxed under strains of about 2%): C₁₁ = 303, C₁₂ = 142, C₄₄ = 120.", "A polycrystal, by Hill's mean: bulk modulus 195 GPa, shear modulus 102 GPa, Young's modulus 261 GPa, Poisson's ratio 0.28."]}, "run_times": {"this_calculation": ["Our DFT code, RPBE relaxation in a fixed cell for the elastic constants, 2 runs (2 atoms, 27×27×27 k-mesh, 1 step): 3 to 6 s each on 16 vCPUs."]}}